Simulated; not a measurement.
{"formula": "Fr2VCl5", "space_group": "P4/mmm", "property": "refractive index and optical absorption", "method": {"name": "r²SCAN+U+rVV10 by independent particles, moved to HSE06's gap, without excitons, local fields, phonons or spin–orbit coupling", "program": "dft", "known_error": "We have no test on magnets, and in our tests on 54 other crystals with direct gaps over 1.2 eV, it missed the refractive index measured below the gap by 3% on average."}, "notes": ["In a magnet one shift for all transitions is crude, and those within an ion's own shell, which colour many such crystals, are missing.", "The onsets share the error of HSE06's gap. In our tests on 44 magnetic insulators of 3d metals, HSE06 missed the measured gap, mostly an edge of absorption, by 0.7 eV on average, and was usually too wide.", "The remaining notes are on the crystal's structure and ground state.", "Nearly all the compounds of Fr from which the hull is built are copies of like elements' compounds, so a missing competing phase is likelier than usual.", "In our tests on five chlorides and bromides, the gap in r²SCAN with a U was up to 1.5 eV too narrow.", "r²SCAN+U+rVV10 can choose the wrong magnetic order, or give one to a crystal that really has none."], "caution": "Some of these results are doubtful; see the notes after them.", "values": {"refractive_index_at_long_wavelengths": 1.71, "electronic_permittivity": 2.94, "refractive_index_at_589_nm": 1.75, "refractive_index_at_589_nm_by_polarisation": {"across c": 1.77, "along c": 1.71}, "birefringence_at_long_wavelengths": 0.05, "birefringence_at_589_nm": 0.063, "abbe_number": 28, "onset_of_direct_absorption_at_1_per_μm_eV": 3.95, "onset_above_band_gap_eV": 0.9, "onset_of_direct_absorption_at_10_per_μm_eV": 4.03, "direct_absorption_at_589_nm_per_μm": 0, "efficiency_of_an_ideal_solar_cell_0.5_μm_thick_by_direct_absorption_percent": 0.3}, "structure": {"cell": {"a": 7.366, "c": 4.987}, "sites": [["Fr", "2e", 0, 0.5, 0.5], ["V", "1a", 0, 0, 0], ["Cl", "1b", 0, 0, 0.5], ["Cl", "4j", 0.2273, 0.2273, 0]], "relaxed_in": "r²SCAN+U+rVV10 (U = 1 eV on V)", "starting_structure": "a guess, made by putting other elements into another crystal's structure, with its cell estimated from like compounds, by learned potentials and a fit to DFT's volumes"}, "ground_state": {"method": "r²SCAN+U+rVV10", "program": "dft", "energy_above_hull_meV_per_atom": 20, "magnetic_order": "antiferromagnetic"}, "notes_on_the_results": {"notes": ["Every transition is moved up by 1.37 eV, which makes the least direct gap 3.14 eV, as in HSE06. The band gap in HSE06 is 3.05 eV, and without phonons nothing is absorbed between the two.", "The transition across r²SCAN+U+rVV10's least direct gap is forbidden or nearly so: its Kane energy 2|p|²/m is under 0.01 eV. The first transition at that point whose mean Kane energy is 1 eV or more lies 2.33 eV higher.", "Direct absorption that is under 1 per μm, but can still matter in a thick piece, begins at the least direct gap of 3.14 eV.", "Some polarisation reaches 1 per μm at 3.16 eV, but from 3.19 to 3.94 eV none does, and only at 5.16 eV do they all. By axis, it is first reached at 3.16 eV across c and 5.16 eV along c. In between, the strongest absorption falls back to 0.00 per μm, at 3.34 eV.", "Up to 10 eV, the mean ε₂, smoothed by 0.1 eV, has peaks of 1.0 at 4.3 eV, 2.2 at 5.5 eV, 2.9 at 6.9 eV and 1.6 at 8.1 eV.", "Sunlight (AM1.5G) offers 1.6 mA/cm² above the band gap of 3.05 eV, of which a film 500 nm thick on a mirror, with no reflection at its front, absorbs 0.1 by direct transitions. With only the radiative loss of a perfect absorber with that gap, a film's efficiency would be 0.3%.", "A weaker band lies below the main absorption, and the onset at 1 per μm may be either's."]}, "run_times": {"this_property": ["HSE06 single point with band energies (16 atoms, 2×2×2 k-mesh, bands at 1 k-point, spin-polarised): 15 s on 32 vCPUs (Intel Xeon).", "r²SCAN+U+rVV10 single point with independent-particle optics, 2 runs (16 atoms, 72 k-points, spin-polarised): 79 s (1 k-point for the optics, 42 empty bands) and 11 min (103 empty bands, k·p interpolation between the k-points) on 16 vCPUs (Intel Xeon).", "Together these used 3.5 vCPU-hours."]}}